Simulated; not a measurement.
{"formula": "Cs5BrF4", "space_group": "C2/m", "property": "band gap", "method": {"name": "HSE06, without phonons or spin–orbit coupling, but for the values that name the coupling", "program": "dft"}, "values": {"band_gap_eV": 5.8, "gap_type": "direct", "valence_top_at": "Γ", "conduction_bottom_at": "Γ", "least_direct_gap_eV": 5.8, "band_gap_with_spin_orbit_eV": 5.74}, "structure": {"cell": {"a": 14.124, "b": 4.327, "c": 11.231, "beta": 118.81}, "sites": [["Cs", "2a", 0, 0, 0], ["Cs", "4i", 0.2081, 0, 0.8295], ["Cs", "4i", 0.3834, 0, 0.6378], ["Br", "2c", 0, 0, 0.5], ["F", "4i", 0.1972, 0, 0.2665], ["F", "4i", 0.4093, 0, 0.1014]], "relaxed_in": "r²SCAN+rVV10", "starting_structure": "a calculated one from the Alexandria database"}, "ground_state": {"method": "r²SCAN+rVV10", "program": "dft", "energy_above_hull_meV_per_atom": 50, "band_gap_eV": 5.08, "magnetic_order": "none"}, "notes_on_the_results": {"notes": ["The gap with spin–orbit coupling is HSE06's, less the 0.06 eV that the coupling takes from the gap in r²SCAN on this structure."], "on_the_method": {"known_error": "In our tests on ten ionic halides to which it gave 4 to 6 eV, HSE06 was 1.1 to 2.6 eV narrower than the measured band gap."}}, "run_times": {"this_property": ["HSE06 single point with band energies (10 atoms, 24 k-points, bands at 4 k-points): 8 s on 16 vCPUs (AMD EPYC).", "r²SCAN single point, 2 runs (10 atoms): 10 s (36 k-points) and 14 s (144 k-points) on 4 vCPUs (Intel Xeon).", "r²SCAN single point with band energies (10 atoms, 36 k-points, bands at 83 k-points): 9 s on 16 vCPUs (Intel Xeon).", "r²SCAN single point with band energies (10 atoms, 36 k-points, bands at 5 k-points): 8 s on 4 vCPUs (Intel Xeon).", "r²SCAN+SOC single point with band energies (10 atoms, 36 k-points, with a search for the band edges over many further k-points): 17 s on 16 vCPUs (Intel Xeon).", "Together these used 11 vCPU-minutes.", "Of these, the runs added for a study of the band edges with spin–orbit coupling (methods run: r²SCAN, r²SCAN+SOC) used 9.1 vCPU-minutes.", "A calculation may also rest on runs that weren't added for it."]}}